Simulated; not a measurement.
{"formula": "Hg11Ga4P4Cl16", "space_group": "C2/m", "property": "band gap", "method": {"name": "HSE06, without phonons or spin–orbit coupling, but for the values that name the coupling", "program": "dft", "known_error": "In our tests on 150 semiconductors to which it gave 1 to 4 eV, HSE06 missed the measured gap by 0.3 eV on average, and was up to about 1 eV too narrow in ionic ones."}, "notes": ["The change that spin–orbit coupling makes to the gap is from HSE06 made self-consistent with it.", "In our tests on 16 gaps under 4 eV, HSE06 with the coupling was 0.2 eV narrower than measured on average, and it can be 1 eV narrower in an ionic crystal.", "Coordinates of k are in the reciprocal axes of the conventional cell."], "caution": "The crystal's structure or ground state is in some doubt; see the notes after the results.", "values": {"band_gap_eV": 2.71, "gap_type": "indirect", "valence_top_at": "zone-boundary point k = (0.5, 0.5, 0)", "conduction_bottom_at": "zone-boundary point k = (0, 0, 0.5)", "least_direct_gap_eV": 3.01, "least_direct_gap_at": "zone-boundary point k = (0, 0, 0.5)", "band_gap_with_spin_orbit_eV": 2.79, "least_direct_gap_with_spin_orbit_eV": 3.08}, "structure": {"cell": {"a": 12.682, "b": 7.288, "c": 22.267, "beta": 102.16}, "sites": [["Hg", "2a", 0, 0, 0], ["Hg", "4i", 0.0058, 0, 0.1176], ["Hg", "4i", 0.2044, 0, 0.2844], ["Hg", "4i", 0.4611, 0, 0.4417], ["Hg", "8j", -0.0454, 0.2508, 0.279], ["Ga", "4i", 0.2522, 0, 0.6143], ["Ga", "4i", 0.3183, 0, 0.1156], ["P", "4i", 0.0219, 0, 0.2306], ["P", "4i", 0.3914, 0, 0.3309], ["Cl", "4i", 0.0778, 0, 0.5824], ["Cl", "4i", 0.2883, 0, 0.7154], ["Cl", "4i", 0.2812, 0, 0.0168], ["Cl", "4i", 0.5071, 0, 0.8466], ["Cl", "8j", 0.2483, 0.2592, 0.8457], ["Cl", "8j", 0.1745, 0.253, 0.4147]], "relaxed_in": "r²SCAN+rVV10", "starting_structure": "a measured one from the Crystallography Open Database"}, "ground_state": {"method": "r²SCAN+rVV10", "program": "dft", "energy_above_hull_meV_per_atom": 0, "band_gap_eV": 2.25, "band_gap_with_spin_orbit_eV": 2.33, "magnetic_order": "none"}, "notes_on_the_results": {"notes": ["The remaining notes are on the crystal's structure and ground state.", "The crystal's relaxation moved far from the starting structure."]}, "run_times": {"this_property": ["HSE06 single point with band energies, 2 runs (35 atoms, 9 k-points): 69 s (bands at 2 k-points) and 81 s (bands at 6 k-points) on 32 vCPUs (Intel Xeon).", "HSE06+SOC single point with band energies (35 atoms, 9 k-points, bands at 2 k-points): 7.3 min on 32 vCPUs (Intel Xeon).", "Together these used 5.2 vCPU-hours."]}}